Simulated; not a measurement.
{"material": "amorphous Ta₅₂Ti₂₈Nb₂₀ oxide", "family": "optical oxide films and glasses", "design": {"base": "Ta", "second": "Nb", "second_percent": 20, "third": "Ti", "third_percent": 28, "fourth": null, "fourth_percent": 0}, "nominal_atomic_percent": {"Nb": 5.95, "O": 70.24, "Ta": 15.48, "Ti": 8.33}, "method": "One cell of this glass, which learned potentials quenched from the melt and DFT then relaxed. One cell's values scatter about the glass's. Springs kept the hot anions from pairing. So fast a quench leaves more disorder than a real glass has, and the composition may really crystallise or unmix. VASP then calculated the cells in r²SCAN+rVV10 at one k-point, without spin. A cell counts as relaxed if no force is over 0.15 eV/Å. A learned potential proposes how the ions follow a strain or a field, and directions in which it slides are pinned. That can leave one cell's modulus a fifth too high. The moduli are Voigt's averages, an upper bound. Neighbours are counted within 1.32 times the cation's usual distance to its three nearest anions, and their means are over the cations. The mean bond length averages each kind of bond's median. The formation energy is from the elements' crystals and molecules, whose runs had their own cutoff and k-meshes, with no correction. The electrons' responses are plain r²SCAN's. The spectrum is of independent electrons on a finer mesh, with the empty bands raised by HSE06's shift. Tauc's line is fitted where α is 30,000 to 200,000 per cm, and no gap is given where it ends well below the cells' lowest transitions. The index is at 633 nm, from ε∞ in a finite field, with that spectrum's dispersion.", "check_against_measurements": {"summary": "Against measurements on dense films and bulk glasses of oxides and oxynitrides, this method's mean error, and its root-mean-square error in a change, were: density 1% low and 5% (45 cases); Young's modulus 18% low and 21% (29 cases); index 1% high and 3% (34 cases); dielectric constant κ 3% low and 37% (76 cases); Tauc gap 13% low and 23% (31 cases, and 1 with no value). Over amorphous materials of all sorts, they were 1% high and 2% for 50 bond lengths, and 1% high and 13% for 53 coordination numbers. No formation energy or thermal conductivity was compared.", "properties": {"density": {"bar": "met", "least_change_taken_as_resolved": "12%"}, "Young's modulus": {"bar": "missed, with an error in a change of 21% (23% among films), against a bar of 11% and 64% for predicting no change", "least_change_taken_as_resolved": "26%"}, "refractive index": {"bar": "missed, with an error in a change of 4.1% among films, against a bar of 3.5% and 19% for predicting no change", "least_change_taken_as_resolved": "7%"}, "dielectric constant κ": {"bar": "missed, with an error in a change of 37% (45% among films), against a bar of 15% and 90% for predicting no change", "least_change_taken_as_resolved": "57%"}, "Tauc gap": {"bar": "missed, with an error in a change of 23%, against a bar of 9% and 39% for predicting no change", "least_change_taken_as_resolved": "26%"}, "mean bond length": {"bar": "missed, with an error in a change of 2.7% among films, against a bar of 2% and 22% for predicting no change", "least_change_taken_as_resolved": "4%"}, "mean coordination number": {"bar": "missed, with an error in a change of 13% (15% among films), against a bar of 10% and 69% for predicting no change", "least_change_taken_as_resolved": "17%"}}}, "atoms_in_the_cell": {"Nb": 6, "O": 73, "Ta": 16, "Ti": 9}, "density_g_per_cm3": 5.957, "youngs_modulus_gpa": 97.84, "mean_coordination": 5.71, "mean_bond_length_angstrom": 1.951, "formation_energy_ev_per_atom": -3.056, "bulk_modulus_gpa": 87.219, "shear_modulus_gpa": 37.257, "failures": [], "structure_from_the_learned_potential": {"cubic_cell_side_angstrom": 11.219, "positions_angstrom": {"Nb": [[3.528, 0.5, 7.384], [6.389, 4.348, 6.483], [4.944, 1.918, 4.786], [2.695, 4.061, 6.946], [4.633, 8.946, 8.658], [8.406, 0.142, 10.731]], "O": [[10.871, 2.672, 2.929], [6.493, 9.161, 9.226], [3.656, 2.302, 6.422], [5.153, 8.792, 4.459], [3.687, 4.918, 1.075], [5.851, 5.405, 2.444], [2.158, 1.391, 8.443], [8.768, 7.482, 8.32], [10.259, 5.078, 7.599], [2.059, 10.651, 6.638], [3.07, 10.474, 1.581], [2.385, 6.209, 10.452], [10.655, 3.276, 5.462], [5.224, 1.053, 8.245], [6.878, 6.957, 4.084], [4.785, 0.987, 11.187], [9.105, 5.41, 10.243], [4.727, 4.962, 6.382], [9.498, 0.257, 2.71], [4.351, 0.188, 5.523], [7.109, 11.008, 6.811], [11.11, 7.237, 9.564], [1.701, 9.129, 11.037], [6.913, 4.814, 8.288], [4.807, 9.831, 7.071], [8.339, 11.21, 8.752], [1.099, 3.435, 7.528], [11.066, 5.676, 3.794], [8.639, 5.717, 2.488], [8.09, 3.168, 3.164], [3.399, 10.552, 9.075], [0.503, 9.588, 2.607], [9.562, 9.744, 6.991], [3.907, 5.827, 3.807], [7.123, 8.544, 6.432], [5.156, 5.922, 10.239], [2.79, 8.073, 8.809], [9.948, 7.768, 0.903], [2.017, 4.114, 5.151], [6.188, 0.612, 4.142], [0.492, 10.367, 8.955], [2.384, 5.886, 7.414], [3.42, 8.14, 2.652], [9.536, 7.149, 5.843], [8.554, 2.599, 7.551], [7.801, 9.753, 4.373], [1.972, 4.211, 2.572], [1.339, 7.008, 1.632], [10.931, 5.265, 1.104], [5.321, 2.905, 1.797], [6.305, 2.433, 6.399], [10.95, 10.539, 4.998], [9.073, 9.333, 9.94], [5.678, 3.723, 4.296], [6.829, 3.876, 11.095], [7.19, 1.6, 9.93], [9.581, 8.157, 3.47], [7.434, 7.182, 10.782], [4.911, 7.181, 8.12], [7.403, 10.018, 0.509], [3.698, 4.173, 8.697], [7.706, 4.964, 5.339], [1.127, 3.917, 10.901], [3.626, 2.416, 3.603], [10.671, 2.735, 9.375], [5.846, 7.964, 1.648], [10.182, 0.504, 10.773], [10.958, 0.999, 7.472], [1.773, 0.771, 10.868], [0.438, 8.414, 7.359], [7.71, 1.28, 1.07], [4.567, 9.258, 10.793], [9.556, 2.93, 0.674]], "Ta": [[9.385, 7.542, 10.411], [1.945, 8.846, 1.718], [7.078, 1.347, 7.98], [6.057, 10.209, 5.279], [8.054, 9.355, 7.941], [5.036, 7.27, 3.234], [0.562, 1.047, 9.432], [3.424, 10.99, 11.052], [10.416, 4.096, 10.854], [10.37, 3.219, 7.281], [0.554, 3.991, 3.954], [1.831, 5.295, 0.832], [6.89, 5.373, 10.088], [4.153, 4.191, 2.791], [3.542, 6.025, 8.97], [0.194, 10.414, 6.818]], "Ti": [[6.291, 8.693, 0.102], [10.133, 6.596, 2.426], [7.294, 4.836, 3.477], [8.144, 7.989, 4.838], [9.225, 2.075, 2.343], [10.312, 6.959, 7.375], [10.135, 10.018, 3.472], [1.155, 8.602, 9.295], [6.205, 2.18, 0.477]]}}, "structure_relaxed_by_dft": {"cubic_cell_side_angstrom": 11.208, "positions_angstrom": {"Nb": [[3.534, 0.509, 7.374], [6.407, 4.331, 6.481], [4.977, 1.925, 4.763], [2.715, 4.046, 6.934], [4.616, 8.941, 8.643], [8.411, 0.132, 10.739]], "O": [[10.863, 2.657, 2.897], [6.483, 9.176, 9.215], [3.673, 2.292, 6.39], [5.217, 8.83, 4.392], [3.69, 4.907, 1.064], [5.842, 5.422, 2.43], [2.174, 1.414, 8.405], [8.751, 7.487, 8.316], [10.245, 5.109, 7.613], [2.072, 10.669, 6.598], [3.041, 10.452, 1.597], [2.345, 6.173, 10.423], [10.626, 3.286, 5.45], [5.229, 1.038, 8.241], [6.86, 6.93, 4.08], [4.768, 0.969, 11.193], [9.078, 5.43, 10.236], [4.734, 4.931, 6.387], [9.483, 0.236, 2.648], [4.405, 0.189, 5.521], [7.145, 11.011, 6.811], [11.097, 7.25, 9.532], [1.684, 9.121, 11.032], [6.888, 4.775, 8.302], [4.841, 9.799, 7.044], [8.347, 0.013, 8.761], [1.09, 3.461, 7.515], [11.058, 5.664, 3.799], [8.631, 5.696, 2.473], [8.085, 3.162, 3.175], [3.373, 10.527, 9.052], [0.428, 9.524, 2.636], [9.587, 9.737, 7.047], [3.906, 5.806, 3.832], [7.123, 8.564, 6.405], [5.132, 5.91, 10.252], [2.796, 8.046, 8.809], [9.93, 7.749, 0.898], [2.011, 4.054, 5.142], [6.234, 0.623, 4.13], [0.505, 10.385, 8.931], [2.42, 5.875, 7.383], [3.382, 8.11, 2.673], [9.53, 7.156, 5.843], [8.534, 2.633, 7.541], [7.928, 9.762, 4.387], [1.97, 4.206, 2.567], [1.31, 6.984, 1.613], [10.914, 5.249, 1.085], [5.357, 2.913, 1.817], [6.306, 2.418, 6.394], [10.888, 10.563, 4.987], [9.047, 9.34, 9.953], [5.692, 3.732, 4.303], [6.846, 3.866, 11.095], [7.189, 1.593, 9.942], [9.541, 8.099, 3.461], [7.412, 7.191, 10.763], [4.922, 7.174, 8.131], [7.363, 10.029, 0.533], [3.675, 4.134, 8.709], [7.724, 4.966, 5.339], [1.109, 3.867, 10.902], [3.635, 2.412, 3.591], [10.634, 2.738, 9.352], [5.826, 7.949, 1.634], [10.186, 0.513, 10.76], [10.96, 1.031, 7.45], [1.784, 0.793, 10.843], [0.473, 8.429, 7.346], [7.694, 1.284, 1.088], [4.547, 9.236, 10.77], [9.515, 2.931, 0.664]], "Ta": [[9.369, 7.532, 10.394], [1.892, 8.835, 1.743], [7.085, 1.362, 7.992], [6.083, 10.216, 5.287], [8.041, 9.37, 7.948], [5.026, 7.262, 3.222], [0.569, 1.066, 9.419], [3.404, 10.956, 11.055], [10.388, 4.092, 10.831], [10.361, 3.243, 7.28], [0.541, 3.968, 3.945], [1.818, 5.263, 0.831], [6.88, 5.37, 10.092], [4.141, 4.194, 2.79], [3.547, 5.996, 8.978], [0.2, 10.43, 6.791]], "Ti": [[6.281, 8.695, 0.098], [10.13, 6.579, 2.423], [7.284, 4.843, 3.48], [8.146, 7.956, 4.84], [9.202, 2.074, 2.332], [10.315, 6.984, 7.378], [10.003, 9.999, 3.508], [1.16, 8.605, 9.275], [6.195, 2.171, 0.485]]}}, "run_times": ["melt and quench on the learned potential PET-MAD-S 1.6 (with VASP's single points, to correct its pressure), 6 runs (101 to 104 atoms): 5,406 to 9,394 s each on 4 vCPUs (AMD EPYC, Intel Xeon).", "r²SCAN+rVV10 relaxation in VASP, 6 runs (101 to 104 atoms): 590 to 2,038 s each on 16 vCPUs (AMD EPYC).", "r²SCAN response to a field in VASP, 4 runs (101 to 104 atoms): 1,660 to 4,119 s each on 16 vCPUs (AMD EPYC, Intel Xeon).", "r²SCAN+rVV10 force constants in VASP, 4 runs (101 to 104 atoms): 730 to 1,019 s each on 16 vCPUs (AMD EPYC, Intel Xeon).", "r²SCAN+rVV10 elastic constants in VASP, 6 runs (101 to 104 atoms): 1,093 to 1,898 s each on 16 vCPUs (AMD EPYC, Intel Xeon).", "HSE06 levels in VASP, 4 runs (101 to 104 atoms): 360 to 467 s each on 16 vCPUs (AMD EPYC, Intel Xeon).", "r²SCAN optical spectrum in VASP, 4 runs (101 to 104 atoms): 734 to 1,361 s each on 16 vCPUs (AMD EPYC, Intel Xeon).", "r²SCAN response to a field in VASP (again, by damped steps, as the Born charges had missed their sum rule) (101 atoms): 5,111 s on 16 vCPUs (AMD EPYC)."]}